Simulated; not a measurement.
{"formula": "Mg2B2O5", "space_group": "P-1", "property": "orbital make-up of the electronic states", "method": {"name": "r²SCAN, with Löwdin's projections of the states", "program": "our DFT code", "known_error": "In our tests on 61 crystals, our DFT code and VASP agreed within 0.05 eV on a centre and 1 point on a share nine times in ten, but another choice of orbitals often changes a share by 10 to 60% of itself, and typically moves a centre by 0.1 eV, or by 0.3 for an early metal's d and 0.7 for a metal's p."}, "notes": ["Our DFT code projects the states on free atoms' orbitals, made orthogonal by Löwdin's method, and our own script averages over energy, so counts and shares are approximate.", "A shell's centre is the mean energy of the middle 80% of its filled states, over all its element's atoms, and its marks are the means around their 10% and 90% points. Its count includes its share of the bonds, so a formally empty shell has one too.", "What a shell has below the lowest energy that is counted, as in the 2s bands of N, O and F, is left out, so its count can be short.", "Energies are from the valence-band top, and states are counted down to −12 eV. A shell may have gaps between its marks, so its centre is a mean and needn't be a level. Weight in a distant band can pull a mark far out, and the centre too.", "The shares of the highest filled and the lowest empty state are means over any states that are degenerate with them. Those within 0.3 eV can differ, since a flatter band nearby can outweigh that state.", "The remaining notes are on the crystal's structure and ground state.", "The gap in r²SCAN is typically 20 to 30% too narrow, by our tests."], "caution": "Some of these results are doubtful; see the notes after them.", "values": {"filled_shells": {"B 2p": {"electrons_per_atom": 1.1, "centre_eV": -4.62, "lower_mark_eV": -7.3, "upper_mark_eV": -2.5}, "O 2p": {"electrons_per_atom": 5.1, "centre_eV": -2.8, "lower_mark_eV": -6.2, "upper_mark_eV": -0.6}}, "shares_within_0.3_eV_of_the_valence_band_top_percent": {"O 2p": 97, "B 2p": 1, "the rest": 2}, "shares_within_0.3_eV_of_the_conduction_band_bottom_percent": {"O 2p": 2, "B 2p": 1, "the rest": 97}, "shares_of_the_highest_filled_state_percent": {"O 2p": 97, "B 2p": 1, "the rest": 2}, "shares_of_the_lowest_empty_state_percent": {"the rest": 100}}, "structure": {"cell": {"a": 3.111, "b": 6.161, "c": 9.203, "alpha": 104.43, "beta": 90.28, "gamma": 92.09}, "sites": [["Mg", "2i", 0.2314, 0.2098, 0.3543], ["Mg", "2i", 0.2655, 0.6271, 0.8973], ["B", "2i", 0.1642, 0.1205, 0.8308], ["B", "2i", 0.1996, 0.6817, 0.3569], ["O", "2i", 0.0631, 0.8618, 0.3001], ["O", "2i", 0.2356, 0.3042, 0.9466], ["O", "2i", 0.2419, 0.4776, 0.2583], ["O", "2i", 0.2706, 0.7248, 0.5053], ["O", "2i", 0.277, 0.9069, 0.8197]], "relaxed_in": "r²SCAN", "starting_structure": "a measured one from the Crystallography Open Database"}, "ground_state": {"method": "r²SCAN", "program": "our DFT code", "energy_above_hull_meV_per_atom": 0, "magnetic_order": "none"}, "notes_on_the_results": {"notes": ["The rest of the states lies in shells that aren't named, such as most elements' outer s, or in no orbital, as between the atoms. At the conduction-band bottom it is so large that the named shells are a poor description. Most metals' empty p shells aren't projected on, so their neighbours' counts and shares take in part of that weight."]}, "run_times": {"this_property": ["Our DFT code, r²SCAN single point with density of states (18 atoms, 120 k-points, 1,260-point k-mesh for the density of states): 33 s on 16 vCPUs (AMD EPYC)."]}}